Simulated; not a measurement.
{"formula": "Ba6BiSb2Br3", "space_group": "C2/m", "property": "Bader charges", "method": {"name": "r²SCAN+rVV10, with Bader's analysis of the density", "program": "our DFT code", "known_error": "In our tests on over 100 crystals, our DFT code's and VASP's mean charges of an element differed by 0.01 e in the median, and by about 0.3 e at most, in perchlorates, where our DFT code's match a calculation with all the electrons."}, "notes": ["A Bader charge is not an oxidation state: in a salt it's usually smaller, and in an alloy it also counts how the atoms share the space.", "Our own script averages the atoms' charges, and gives any maximum of the density on a bond between two like atoms of a non-metal or metalloid to those atoms.", "The values leave out spin–orbit coupling.", "The remaining notes are on the crystal's structure and ground state.", "The ground state's two gaps alone don't show whether spin–orbit coupling has inverted the bands.", "Without spin–orbit coupling, the gap in r²SCAN+rVV10 of a compound of Pb, Bi or Po can be far wider than the real one, as it is in PbTe and Bi₂Te₃.", "With spin–orbit coupling a gap in r²SCAN+rVV10 is usually too narrow, unless the bands are inverted, so it needn't be nearer the real one than the gap without."], "structure": {"cell": {"a": 21.083, "b": 5.023, "c": 9.603, "beta": 99.42}, "sites": [["Ba", "4i", 0.1648, 0, 0.0932], ["Ba", "4i", 0.1699, 0, 0.5765], ["Ba", "4i", 0.4969, 0, 0.7543], ["Bi", "2a", 0, 0, 0], ["Sb", "4i", 0.3334, 0, 0.6653], ["Br", "2c", 0, 0, 0.5], ["Br", "4i", 0.333, 0, 0.1659]], "relaxed_in": "r²SCAN+rVV10", "starting_structure": "a calculated one from the Alexandria database"}, "values": {"mean_charges_e": {"Ba": 1.35, "Bi": -1.79, "Sb": -1.84, "Br": -0.88}, "mean_basin_volumes_Å3": {"Ba": 31.4, "Bi": 60.7, "Sb": 58.9, "Br": 44.9}}, "ground_state": {"method": "r²SCAN+rVV10", "program": "our DFT code", "energy_above_hull_meV_per_atom": 36, "magnetic_order": "none"}, "run_times": {"this_property": ["Our DFT code, r²SCAN+rVV10 single point with Bader charges (12 atoms, 80 k-points): 23 s on 16 vCPUs (Intel Xeon)."]}}